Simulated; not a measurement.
{"material": "amorphous Nb₂Si₂O₉ on 4H-SiC", "family": "amorphous insulators on GaN and silicon carbide", "design": {"channel": "4H-SiC", "host": "Nb", "guest": "Si", "share": 0.5, "nitrogen": 0}, "what": "one cell of amorphous Nb₂Si₂O₉", "formula": "Nb16O72Si16", "method": "Quenched from the melt with the learned potential PET-MAD, which also gave the vibrations, and relaxed with its cell in r²SCAN (our DFT code). The gap with vibrations is from one snapshot, so its difference from the gap at rest is noisy. A gap is at Γ. It passes over one filled level for every 20 anions, and up to as many empty ones that are spread over fewer than ten atoms. The number of empty levels that are passed over is 2 in r²SCAN, 2 in HSE06, and in dielectric-dependent PBE0 4 at rest and 4 in the snapshot. So those four gaps may not all end on the same level. With 2 empty levels passed over in each, and the same filled ones, the gaps would be 3.93, 5.01, 6.66 and 6.36 eV. Our DFT code is version 0.2.0, and VASP is version 6.6.1, in our patched build r10. PET-MAD gives forces in two ways, as the gradient of its energy and by a quicker direct prediction, which needn't agree with it. This cell was quenched with the gradient, and the glasses in the method's own check against measurements with the direct forces. The optical permittivity is from r²SCAN in VASP.", "check_against_measurements": {"summary": "Barriers for holes were compared with 18 photoemission values from three groups, mostly of simple oxides on GaN. A change of insulator within one group's values was 0.63 eV off, against 1.03 eV for predicting no change, but among the metal oxides alone it was hardly better than predicting no change. Barriers for electrons failed the same check (1.6 eV off, no better than no change), and oxynitrides, the interface's own dipole and the other properties are unchecked.", "properties": {"barrier for holes": {"bar": "missed, with an error in a change of 0.63 eV, where 0.5 was allowed and predicting no change gives 1.03", "least_change_taken_as_resolved": "0.65 eV"}}, "failed": {"barrier for electrons": "an error in a change of 1.63 eV, against a bar of 0.50 and 1.60 for predicting no change"}}, "known_limit": "Against 12 measured cases on GaN and SiC, ten of this method's conduction edges were within about 0.8 eV, as often high as low. MgO's was about 3 eV too low, and that of an oxide of Al and Ti 1.5 eV too high. So a change in the barrier for electrons between insulators was no better than predicting none.", "caveats": ["By our own rule, a cell is partly crystallised if its cations' strongest Bragg peak is over half a perfect crystal's. Glassy ones have 0.15 to 0.4 of it, and some lie between.", "The hybrid's gaps of these glasses can miss those of real films by about 2 eV either way. Silica's is 9.9 eV against a measured 8.9 (Afanas'ev and Stesmans, 2000), and MgO's barriers on GaN are 2.3 eV for holes and 0.1 for electrons, against a measured 1.2 and 2.8 (Supardan and colleagues, 2019)."], "quench_ps": 13.8, "partly_crystallised": false, "density_g_cm3": 3.02, "optical_permittivity_zz": 2.913, "gap_ev": {"r2scan": 3.928, "hse06": 5.011, "dielectric_dependent_pbe0": 6.803, "dielectric_dependent_pbe0_with_vibrations": 6.637}, "cations": {"Nb": {"anions_around": 5.062, "median_bond_angstrom": 1.922}, "Si": {"anions_around": 4.0, "median_bond_angstrom": 1.618}}, "largest_force_left_ev_angstrom": 0.058, "structure_from_learned_potential": {"lattice_angstrom": [[12.089, 0.0, 0.0], [0.0, 12.089, 0.0], [0.0, 0.0, 12.089]], "sites_fractional": [["O", 0.2821, 0.1126, 0.3006], ["O", 0.7975, 0.1266, 0.5402], ["Si", 0.205, 0.6014, 0.1615], ["O", 0.7578, 0.9119, 0.2815], ["Nb", 0.6213, 0.8515, 0.3322], ["O", 0.1374, 0.7193, 0.1459], ["O", 0.7178, 0.4627, 0.9557], ["O", 0.6647, 0.8811, 0.8793], ["O", 0.4956, 0.5999, 0.343], ["O", 0.5914, 0.7081, 0.7707], ["O", 0.4522, 0.8441, 0.8727], ["O", 0.086, 0.3325, 0.0072], ["Si", 0.624, 0.2153, 0.9209], ["O", 0.749, 0.3029, 0.1858], ["O", 0.5072, 0.9421, 0.2696], ["Si", 0.3958, 0.8108, 0.9888], ["Nb", 0.1097, 0.8077, 0.5029], ["O", 0.7665, 0.1328, 0.3269], ["Si", 0.5044, 0.6547, 0.4654], ["O", 0.6171, 0.2166, 0.4559], ["Si", 0.9739, 0.357, 0.353], ["O", 0.3689, 0.9498, 0.5654], ["Nb", 0.9415, 0.9884, 0.0867], ["Nb", 0.8664, 0.796, 0.3148], ["O", 0.6001, 0.2892, 0.0309], ["Si", 0.6858, 0.966, 0.9789], ["O", 0.9317, 0.4342, 0.8742], ["O", 0.7755, 0.7476, 0.6203], ["O", 0.9661, 0.8122, 0.4312], ["O", 0.0473, 0.6487, 0.9128], ["O", 0.272, 0.3484, 0.2414], ["O", 0.1947, 0.5459, 0.0403], ["O", 0.0363, 0.8799, 0.9942], ["Nb", 0.1521, 0.1989, 0.9849], ["O", 0.6623, 0.0905, 0.9428], ["O", 0.5359, 0.7865, 0.4518], ["Si", 0.2065, 0.4278, 0.3253], ["Nb", 0.3538, 0.2089, 0.2176], ["O", 0.5599, 0.9067, 0.6901], ["O", 0.3592, 0.378, 0.7543], ["O", 0.1678, 0.1751, 0.8306], ["Nb", 0.5035, 0.0043, 0.5797], ["Nb", 0.6876, 0.6456, 0.6625], ["O", 0.745, 0.7361, 0.3799], ["Nb", 0.7891, 0.4092, 0.8217], ["O", 0.2416, 0.1135, 0.6327], ["O", 0.5153, 0.1355, 0.6555], ["Nb", 0.1195, 0.7555, 0.9951], ["O", 0.846, 0.317, 0.6902], ["O", 0.1644, 0.4592, 0.8327], ["O", 0.1498, 0.5301, 0.258], ["O", 0.1676, 0.3203, 0.6673], ["Si", 0.4843, 0.2379, 0.4467], ["Si", 0.2357, 0.4219, 0.7241], ["O", 0.6085, 0.3828, 0.7196], ["O", 0.862, 0.116, 0.135], ["O", 0.5905, 0.7461, 0.2205], ["O", 0.6051, 0.946, 0.0829], ["O", 0.4527, 0.3194, 0.5469], ["Si", 0.899, 0.5442, 0.1937], ["O", 0.3867, 0.6414, 0.5271], ["O", 0.7714, 0.5208, 0.1629], ["O", 0.2789, 0.2052, 0.0657], ["Si", 0.4896, 0.9817, 0.1418], ["Nb", 0.2501, 0.0681, 0.4745], ["O", 0.1032, 0.3625, 0.3777], ["O", 0.9194, 0.3294, 0.4741], ["O", 0.9584, 0.908, 0.2096], ["O", 0.5143, 0.2233, 0.8466], ["O", 0.0642, 0.0897, 0.0448], ["Si", 0.5658, 0.8356, 0.8028], ["O", 0.0933, 0.8351, 0.6403], ["Nb", 0.905, 0.2287, 0.5893], ["Nb", 0.49, 0.2986, 0.7063], ["O", 0.9758, 0.5159, 0.0875], ["Nb", 0.4869, 0.6309, 0.1869], ["O", 0.9269, 0.4716, 0.3037], ["Nb", 0.6736, 0.4134, 0.0965], ["O", 0.4611, 0.1117, 0.1451], ["O", 0.3929, 0.9136, 0.0764], ["O", 0.2667, 0.7841, 0.9557], ["Si", 0.2713, 0.5751, 0.5188], ["O", 0.9415, 0.2551, 0.2739], ["O", 0.4581, 0.7072, 0.0463], ["Si", 0.1543, 0.1899, 0.696], ["O", 0.3304, 0.6252, 0.1997], ["O", 0.7764, 0.5355, 0.7314], ["O", 0.2409, 0.5234, 0.638], ["O", 0.1287, 0.1412, 0.454], ["O", 0.8142, 0.942, 0.0107], ["O", 0.1767, 0.665, 0.4855], ["O", 0.6321, 0.9995, 0.4587], ["Nb", 0.0652, 0.4882, 0.9537], ["O", 0.9098, 0.6757, 0.2242], ["O", 0.5456, 0.4957, 0.1378], ["Si", 0.826, 0.2029, 0.2294], ["O", 0.4175, 0.1211, 0.4644], ["O", 0.7349, 0.2674, 0.865], ["O", 0.0246, 0.1623, 0.6632], ["O", 0.4595, 0.2723, 0.3192], ["O", 0.1931, 0.923, 0.4391], ["O", 0.5985, 0.5972, 0.5409], ["Si", 0.7026, 0.1159, 0.4421], ["O", 0.2791, 0.479, 0.4254]]}, "structure_after_r2scan": {"lattice_angstrom": [[11.738, 0.154, 0.135], [0.154, 12.072, -0.235], [0.135, -0.235, 11.991]], "sites_fractional": [["O", 0.265, 0.1613, 0.3302], ["O", 0.8308, 0.1038, 0.5129], ["Si", 0.1911, 0.6213, 0.1764], ["O", 0.7523, 0.9026, 0.2583], ["Nb", 0.6195, 0.846, 0.325], ["O", 0.1255, 0.7416, 0.1606], ["O", 0.7241, 0.4409, 0.9556], ["O", 0.6622, 0.8665, 0.8731], ["O", 0.4941, 0.5936, 0.3398], ["O", 0.5863, 0.6993, 0.7543], ["O", 0.4438, 0.839, 0.8696], ["O", 0.0842, 0.3291, 0.0142], ["Si", 0.6166, 0.2044, 0.9214], ["O", 0.7516, 0.3071, 0.1832], ["O", 0.4903, 0.9286, 0.272], ["Si", 0.3889, 0.804, 0.9873], ["Nb", 0.1219, 0.8374, 0.4949], ["O", 0.7597, 0.1248, 0.3075], ["Si", 0.514, 0.6496, 0.463], ["O", 0.6341, 0.2119, 0.4675], ["Si", 0.9713, 0.3537, 0.352], ["O", 0.3555, 0.9632, 0.5537], ["Nb", 0.9446, 0.9863, 0.076], ["Nb", 0.8743, 0.8033, 0.3075], ["O", 0.5919, 0.2743, 0.0374], ["Si", 0.6786, 0.9551, 0.9751], ["O", 0.935, 0.415, 0.8638], ["O", 0.7978, 0.7304, 0.6306], ["O", 0.9818, 0.8265, 0.4203], ["O", 0.0207, 0.6385, 0.9193], ["O", 0.2931, 0.3792, 0.2449], ["O", 0.1706, 0.568, 0.0532], ["O", 0.034, 0.8679, 0.9874], ["Nb", 0.1617, 0.1998, 0.9909], ["O", 0.6435, 0.075, 0.934], ["O", 0.5347, 0.7829, 0.4501], ["Si", 0.2057, 0.4459, 0.3311], ["Nb", 0.3569, 0.2276, 0.2299], ["O", 0.5481, 0.9011, 0.6851], ["O", 0.3666, 0.3943, 0.7565], ["O", 0.2037, 0.1899, 0.8368], ["Nb", 0.5051, 0.0, 0.5737], ["Nb", 0.7009, 0.6313, 0.6569], ["O", 0.757, 0.7592, 0.3943], ["Nb", 0.793, 0.3731, 0.7908], ["O", 0.255, 0.1451, 0.6226], ["O", 0.5175, 0.1286, 0.6527], ["Nb", 0.1125, 0.7368, 0.0001], ["O", 0.8592, 0.2886, 0.6763], ["O", 0.1703, 0.4676, 0.852], ["O", 0.1408, 0.5504, 0.2753], ["O", 0.1679, 0.337, 0.6766], ["Si", 0.4988, 0.2353, 0.449], ["Si", 0.2364, 0.4384, 0.7358], ["O", 0.6192, 0.3702, 0.7208], ["O", 0.864, 0.1226, 0.1139], ["O", 0.5978, 0.7328, 0.2196], ["O", 0.5947, 0.9381, 0.0815], ["O", 0.454, 0.3155, 0.5509], ["Si", 0.8755, 0.5373, 0.2027], ["O", 0.402, 0.6338, 0.5415], ["O", 0.7424, 0.5259, 0.1788], ["O", 0.2832, 0.2161, 0.0821], ["Si", 0.4757, 0.973, 0.1465], ["Nb", 0.2564, 0.0804, 0.4747], ["O", 0.1069, 0.362, 0.3606], ["O", 0.9311, 0.3242, 0.4782], ["O", 0.9603, 0.9207, 0.2065], ["O", 0.5043, 0.2221, 0.8468], ["O", 0.0745, 0.0825, 0.0331], ["Si", 0.56, 0.8268, 0.7952], ["O", 0.0959, 0.8988, 0.6236], ["Nb", 0.953, 0.1952, 0.56], ["Nb", 0.4903, 0.2974, 0.7099], ["O", 0.9495, 0.499, 0.0914], ["Nb", 0.482, 0.6257, 0.1832], ["O", 0.9119, 0.4662, 0.3098], ["Nb", 0.6686, 0.4079, 0.0891], ["O", 0.4475, 0.1038, 0.1651], ["O", 0.3766, 0.9109, 0.0758], ["O", 0.2614, 0.7652, 0.9529], ["Si", 0.274, 0.5895, 0.537], ["O", 0.9419, 0.247, 0.2738], ["O", 0.4602, 0.7064, 0.0453], ["Si", 0.1643, 0.2079, 0.7092], ["O", 0.3225, 0.6422, 0.2062], ["O", 0.7805, 0.5148, 0.7256], ["O", 0.2367, 0.5433, 0.6565], ["O", 0.0875, 0.1389, 0.4841], ["O", 0.8103, 0.9367, 0.0079], ["O", 0.1915, 0.6942, 0.5071], ["O", 0.6396, 0.9962, 0.4549], ["Nb", 0.0412, 0.482, 0.9555], ["O", 0.9028, 0.6692, 0.2264], ["O", 0.5238, 0.489, 0.1196], ["Si", 0.8254, 0.202, 0.2192], ["O", 0.4303, 0.1171, 0.4551], ["O", 0.731, 0.2464, 0.8591], ["O", 0.0364, 0.1656, 0.6943], ["O", 0.4774, 0.2771, 0.3241], ["O", 0.2003, 0.9479, 0.4122], ["O", 0.6217, 0.5929, 0.523], ["Si", 0.7184, 0.1074, 0.4341], ["O", 0.2658, 0.4905, 0.4429]]}, "run_times": ["r²SCAN and HSE06 on the channel's crystal in our DFT code (8 atoms): 8 s on 16 vCPUs (Intel Xeon).", "melt and quench of the insulator on the channel with PET-MAD, 10 runs (284 atoms): 735 to 2,336 s each on 16 vCPUs (AMD EPYC, Intel Xeon).", "r²SCAN relaxation of the stack in our DFT code, 10 runs (380 atoms): 230 to 624 s each on 16 vCPUs (AMD EPYC, Intel Xeon).", "melt, quench and vibrations of the glass with PET-MAD, on its energy's gradient, 6 runs (104 atoms): 1,958 to 2,135 s each on 4 vCPUs (Intel Xeon).", "r²SCAN relaxation of the glass in our DFT code, 6 runs (104 atoms): 126 to 1,464 s each on 16 vCPUs (AMD EPYC, Intel Xeon).", "levels of the glass in our DFT code, once with HSE06 and twice with dielectric-dependent PBE0, 6 runs (104 atoms): 241 to 674 s each on 16 vCPUs (AMD EPYC, Intel Xeon)."]}